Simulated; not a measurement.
{"formula": "Y2NiPt3Al2", "space_group": "P3m1", "property": "plasma frequency and Fermi velocity", "method": {"name": "r²SCAN", "program": "The DFT code and BoltzTraP2 26.3.1", "known_error": "In our tests on 28 metals, its plasma frequencies missed the measured ones by 13% in the median and were mostly too high, most of all in the magnets Fe and FeSn, at 1.7 and 2.6 times the measured."}, "notes": ["BoltzTraP2 interpolated the bands from 449 irreducible k-points. The sums over the Fermi surface are at 300 K, without spin–orbit coupling. The plasma frequency is Drude's, unscreened. All electrons are taken to have one mean free path λ, which isn't calculated. Correlations that make electrons heavier are left out."], "structure": {"cell": {"a": 4.272, "c": 9.193}, "sites": [["Y", "1a", 0, 0, 0], ["Y", "1b", "1/3", "2/3", 0.4925], ["Ni", "1a", 0, 0, 0.3172], ["Pt", "1a", 0, 0, 0.6588], ["Pt", "1b", "1/3", "2/3", 0.179], ["Pt", "1b", "1/3", "2/3", 0.8266], ["Al", "1c", "2/3", "1/3", 0.248], ["Al", "1c", "2/3", "1/3", 0.7446]], "relaxed_in": "r²SCAN", "starting_structure": "a calculated one from the Open Quantum Materials Database"}, "values": {"plasma_frequency_eV": 4.55, "rms_fermi_velocity_1e5_m_per_s": 5.29, "resistivity_times_mean_free_path_1e-16_ohm_m2": 14.0, "lowest_plasma_frequency_eV": 3.68, "highest_plasma_frequency_eV": 4.93, "resistivity_times_mean_free_path_along_best_axis_1e-16_ohm_m2": 12.2, "resistivity_times_mean_free_path_along_worst_axis_1e-16_ohm_m2": 19.9}, "ground_state": {"method": "r²SCAN", "program": "dft", "energy_above_hull_meV_per_atom": 58, "magnetic_order": "none"}, "notes_on_the_results": {"notes": ["The plasma frequency is 4.93 eV in the ab plane and 3.68 along c, with a root mean square of 4.55. On their own k-mesh, these sums have 0.51 states per eV and atom at the Fermi level.", "The resistivity times λ is 12.2 × 10⁻¹⁶ Ω m² in the ab plane and 19.9 along c, with a harmonic mean of 14.0."]}, "run_times": {"this_property": ["r²SCAN single point with band energies (8 atoms, 405 k-points, bands at 68 k-points): 23 s on 4 vCPUs (AMD EPYC).", "r²SCAN single point with band energies, 4 runs (8 atoms, 405 k-points): from 13 s (bands at 165 k-points) to 21 s (bands at 320 k-points) on 16 vCPUs (AMD EPYC), summing to 65 s.", "BoltzTraP2, band interpolation and Boltzmann transport, 3 runs (8 atoms, 5 bands): from 6 s (68 irreducible k-points) to 7 s (449 irreducible k-points) on 4 vCPUs (Intel Xeon), summing to 19 s.", "Together these used 20 vCPU-minutes."]}}